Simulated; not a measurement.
{"formula": "TiNb3Ru4", "space_group": "P4/mmm", "property": "orbital make-up of the electronic states", "method": {"name": "r²SCAN, with Löwdin's projections of the states", "program": "our DFT code", "known_error": "In our tests on 61 crystals, our DFT code and VASP agreed within 0.05 eV on a centre and 1 point on a share nine times in ten, but another choice of orbitals often changes a share by 10 to 60% of itself, and typically moves a centre by 0.1 eV, or by 0.3 for an early metal's d and 0.7 for a metal's p."}, "notes": ["Our DFT code projects the states on free atoms' orbitals, made orthogonal by Löwdin's method, and our own script averages over energy, so counts and shares are approximate.", "A shell's centre is the mean energy of the middle 80% of its filled states, over all its element's atoms, and its marks are the means around their 10% and 90% points. Its count includes its share of the bonds, so a formally empty shell has one too.", "Energies are from the Fermi level, and states are counted down to −12 eV, or −17 for Ti 3d and Nb 4d. A shell may have gaps between its marks, so its centre is a mean and needn't be a level. Weight in a distant band can pull a mark far out, and the centre too.", "Densities of states are of both spins, and are converged to about 5%, except beside narrow peaks and in dips. Those at the Fermi level are averaged over about 0.1 eV, so beside a steep edge they take in its tail.", "The rest of the states lies in shells that aren't named, such as most elements' outer s, or in no orbital, as between the atoms. Most metals' empty p shells aren't projected on, so their neighbours' counts and shares take in part of that weight."], "caution": "The crystal's structure or ground state is in some doubt; see the notes after the results.", "values": {"filled_shells": {"Ti 3d": {"electrons_per_atom": 2.7, "centre_eV": -3.04, "lower_mark_eV": -4.9, "upper_mark_eV": -1.1}, "Nb 4d": {"electrons_per_atom": 4.0, "centre_eV": -3.21, "lower_mark_eV": -5.2, "upper_mark_eV": -0.6}, "Ru 4d": {"electrons_per_atom": 7.3, "centre_eV": -3.29, "lower_mark_eV": -5.0, "upper_mark_eV": -1.5}}, "states_at_the_fermi_level_per_eV_per_atom": 0.66, "mean_states_per_eV_per_atom_in_ranges_from_the_fermi_level": {"−1.5 to 0 eV": 0.49, "−0.3 to 0 eV": 0.67, "0 to 0.3 eV": 0.8, "0 to 1.5 eV": 1.42}, "shares_at_the_fermi_level_percent": {"Nb 4d": 47, "Ru 4d": 38, "Ti 3d": 7, "the rest": 8}, "states_at_the_fermi_level_per_eV_per_atom_of_its_element": {"Ti 3d": 0.35, "Nb 4d": 0.82, "Ru 4d": 0.5}}, "structure": {"cell": {"a": 3.069, "c": 13.157}, "sites": [["Ti", "1a", 0, 0, 0], ["Nb", "1b", 0, 0, 0.5], ["Nb", "2g", 0, 0, 0.2428], ["Ru", "2h", 0.5, 0.5, 0.1154], ["Ru", "2h", 0.5, 0.5, 0.3596]], "relaxed_in": "r²SCAN", "starting_structure": "a calculated one from the Alexandria database"}, "ground_state": {"method": "r²SCAN", "program": "our DFT code", "energy_above_hull_meV_per_atom": 52, "magnetic_order": "antiferromagnetic", "kind_of_order_is_decided_in_this_method": false}, "notes_on_the_results": {"notes": ["Within 1.5 eV of the Fermi level the density of states, per eV and atom and averaged over about 0.1 eV, is highest (1.79) at +1.45 eV. Within 1.5 eV of the Fermi level it is lowest (0.31) at −0.85 eV.", "The remaining notes are on the crystal's structure and ground state.", "The magnetic order is undecided, since the lowest states are too close to rank with confidence. DFT often gives a metal weak moments that the real one lacks, so this one's may not be real."]}, "run_times": {"this_property": ["Our DFT code, r²SCAN single point with density of states (16 atoms, 432 k-points, 1,323-point k-mesh for the density of states, spin-polarised): 2.0 min on 16 vCPUs (AMD EPYC)."]}}